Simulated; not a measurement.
{"formula": "Ag3Zn2Al", "space_group": "Cmmm", "property": "plasma frequency and Fermi velocity", "method": {"name": "r²SCAN", "program": "The DFT code and BoltzTraP2 26.3.1", "known_error": "In our tests on 28 metals, its plasma frequencies missed the measured ones by 13% in the median and were mostly too high, most of all in the magnets Fe and FeSn, at 1.7 and 2.6 times the measured."}, "notes": ["BoltzTraP2 interpolated the bands from 1222 irreducible k-points. The sums over the Fermi surface are at 300 K, without spin–orbit coupling. The plasma frequency is Drude's, unscreened. All electrons are taken to have one mean free path λ, which isn't calculated. Correlations that make electrons heavier are left out."], "values": {"plasma_frequency_eV": 7.58, "rms_fermi_velocity_1e5_m_per_s": 13.3, "resistivity_times_mean_free_path_1e-16_ohm_m2": 11.8, "lowest_plasma_frequency_eV": 7.15, "highest_plasma_frequency_eV": 8.27, "resistivity_times_mean_free_path_along_best_axis_1e-16_ohm_m2": 9.97, "resistivity_times_mean_free_path_along_worst_axis_1e-16_ohm_m2": 13.3}, "structure": {"cell": {"a": 4.407, "b": 13.229, "c": 6.448}, "sites": [["Ag", "4k", 0, 0, 0.2505], ["Ag", "8n", 0, 0.3334, 0.2466], ["Zn", "2b", 0.5, 0, 0], ["Zn", "2c", 0.5, 0, 0.5], ["Zn", "4i", 0, 0.1654, 0], ["Al", "4j", 0, 0.1674, 0.5]], "relaxed_in": "r²SCAN", "starting_structure": "a calculated one from the Alexandria database"}, "ground_state": {"method": "r²SCAN", "program": "dft", "energy_above_hull_meV_per_atom": 23, "magnetic_order": "none"}, "notes_on_the_results": {"notes": ["The plasma frequency is 8.27 eV along a, 7.28 along b and 7.15 along c, with a root mean square of 7.58. On their own k-mesh, these sums have 0.19 states per eV and atom at the Fermi level.", "The resistivity times λ is 9.97 × 10⁻¹⁶ Ω m² along a, 12.8 along b and 13.3 along c, with a harmonic mean of 11.8."]}, "run_times": {"this_property": ["r²SCAN single point with band energies, 8 runs (12 atoms, 216 k-points): from 10 s to 30 s (both of those: bands at 320 k-points) on 16 vCPUs, summing to 2.4 min.", "BoltzTraP2, band interpolation and Boltzmann transport, 4 runs (12 atoms, 8 bands): from 17 s (83 irreducible k-points) to 27 s (1,222 irreducible k-points) on 4 vCPUs (AMD EPYC), summing to 86 s.", "Together these used 45 vCPU-minutes."]}}